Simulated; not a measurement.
{"formula": "Pd7AsP2", "space_group": "I4/mmm", "property": "relaxed structure and formation energy", "method": {"name": "r²SCAN", "program": "dft", "known_error": "On compounds other than oxides and halides in our tests, it missed measured formation enthalpies by 0.06 eV per atom and volumes by 1.6% on average. Its competing phases and elements may have used any of our builds. Put on one zero, their energies agreed within 0.13 meV per atom in nine of ten, but about one magnetic run in fifty ended in another state."}, "notes": ["A learned potential took the relaxation's first steps, and DFT finished it. No distortion of lower symmetry was looked for, except any that an order of spins or orbitals brings, so the crystal may be unstable against one.", "The hull is built from a list of measured and predicted phases of these elements, in the same method. Most of those were relaxed by a learned potential and then loosely by DFT, which in a few left the potential's cell as it was.", "In our tests the cohesive energies of 22 transition metals missed by 0.4 eV per atom on average, and a compound carries its elements' errors in proportion.", "The states at the Fermi level are averaged over about 0.1 eV.", "A label such as Pd1 counts that element's sites, in the structure's order.", "Our list of phases has no other structure of this formula, so none was compared."], "structure": {"cell": {"a": 3.95, "c": 19.533}, "sites": [["Pd", "2a", 0, 0, 0], ["Pd", "4d", 0, 0.5, 0.25], ["Pd", "8g", 0, 0.5, 0.1052], ["As", "2b", 0, 0, 0.5], ["P", "4e", 0, 0, 0.1718]], "relaxed_in": "r²SCAN", "before_relaxation": {"source": "a calculated one from the Alexandria database", "space_group": "I4/mmm", "cell": {"a": 3.982, "c": 19.671}, "sites": [["Pd", "2a", 0, 0, 0], ["Pd", "4d", 0, 0.5, 0.25], ["Pd", "8g", 0, 0.5, 0.1052], ["As", "2b", 0, 0, 0.5], ["P", "4e", 0, 0, 0.1724]]}}, "values": {"formation_energy_eV_per_atom": -0.403, "energy_above_hull_meV_per_atom": 76, "cohesive_energy_eV_per_atom": 4.24, "band_gap_eV": 0.0, "states_at_fermi_level_per_eV_per_atom": 0.5, "unenhanced_sommerfeld_coefficient_mJ_per_K2_per_mol_of_atoms": 1.17, "density_g_per_cm3": 9.61, "volume_Å3_per_atom": 15.24, "magnetic_order": "none", "dimensions_of_bonding": 3, "is_polar": false, "nearest_neighbours_Å": {"Pd–P": 2.36, "Pd–As": 2.79}, "neighbours": {"Pd1": "4 As at 2.79 Å and 8 Pd at 2.85 Å", "Pd2": "4 P at 2.50 Å and 6 Pd (4 at 2.79 and 2 at 2.83 Å) [PdP₄ tetrahedron, angles 105 to 112°]", "Pd3": "2 P at 2.36 Å (113° apart), 7 Pd (4 at 2.79, 1 at 2.83 and 2 at 2.85 Å) and 2 As at 2.85 Å", "As": "12 Pd (4 at 2.79 and 8 at 2.85 Å) [AsPd₁₂ cuboctahedron]", "P": "8 Pd (4 at 2.36 and 4 at 2.50 Å) [PPd₈ cube]"}, "lowest_mixture_of_other_formulas": [{"formula": "Pd3P", "space_group": "Pnma", "share_of_atoms": 0.8, "formation_energy_eV_per_atom": -0.509, "structure_is_from": "the Materials Project"}, {"formula": "PdAs2", "space_group": "Pa-3", "share_of_atoms": 0.109, "formation_energy_eV_per_atom": -0.345, "structure_is_from": "the Materials Project"}, {"formula": "Pd7As3", "space_group": "R-3", "share_of_atoms": 0.091, "formation_energy_eV_per_atom": -0.376, "structure_is_by_analogy": true}], "energy_above_that_mixture_meV_per_atom": 76}, "notes_on_the_results": {"notes": ["Through its 4 As, Pd1 shares edges with 12 Pd, and corners with 20 Pd (Pd–As–Pd 119 to 180°). Through its 4 P, Pd2 shares edges with 6 Pd, and corners with 16 Pd (Pd–P–Pd 105 to 176°). Through its 2 As and 2 P, Pd3 shares edges with 8 Pd, and corners with 20 Pd (Pd–As/P–Pd 88 to 180°).", "The formation energy is relative to fcc Pd (ferromagnetic in r²SCAN, unlike the real metal; the moments lower that metal by about 10 meV per Pd atom), black As (not its usual form) and black P (measured enthalpies usually start from red P or else from white P, which lies higher).", "No lower state came from starting with parallel spins."]}, "run_times": {"relaxation_and_ground_state": ["The learned potential PET-MAD, first guess at the structure, which DFT may not use (10 atoms): 11 s on 4 vCPUs (Intel Xeon).", "r²SCAN single point, 5 runs (10 atoms): from 7 s (243 k-points, light settings) to 17 s (675 k-points) on 4 vCPUs (AMD EPYC), summing to 60 s.", "r²SCAN relaxation (10 atoms, 256 k-points, 5 steps): 17 s on 4 vCPUs (AMD EPYC).", "r²SCAN single point with band energies (10 atoms, 288 k-points, bands at 157 k-points): 9 s on 16 vCPUs (AMD EPYC).", "Together these used 8.3 vCPU-minutes."]}}